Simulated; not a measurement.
{"formula": "Y6N3SeS2", "space_group": "C2/m", "property": "orbital make-up of the electronic states", "method": {"name": "r²SCAN, with Löwdin's projections of the states", "program": "our DFT code", "known_error": "In our tests on 61 crystals, our DFT code and VASP agreed within 0.05 eV on a centre and 1 point on a share nine times in ten, but another choice of orbitals often changes a share by 10 to 60% of itself, and typically moves a centre by 0.1 eV, or by 0.3 for an early metal's d and 0.7 for a metal's p."}, "notes": ["Our DFT code projects the states on free atoms' orbitals, made orthogonal by Löwdin's method, and our own script averages over energy, so counts and shares are approximate.", "A shell's centre is the mean energy of the middle 80% of its filled states, over all its element's atoms, and its marks are the means around their 10% and 90% points. Its count includes its share of the bonds, so a formally empty shell has one too.", "What a shell has below the lowest energy that is counted, as in the 2s bands of N, O and F, is left out, so its count can be short.", "Energies are from the Fermi level, and states are counted down to −12 eV. A shell may have gaps between its marks, so its centre is a mean and needn't be a level. Weight in a distant band can pull a mark far out, and the centre too.", "Densities of states are of both spins, and are converged to about 5%, except beside narrow peaks and in dips. Those at the Fermi level are averaged over about 0.1 eV, so beside a steep edge they take in its tail.", "The rest of the states lies in shells that aren't named, such as most elements' outer s, or in no orbital, as between the atoms. Most metals' empty p shells aren't projected on, so their neighbours' counts and shares take in part of that weight.", "The d shell of Y is wide enough to take in part of the neighbours' states, so its weight in the filled states and at the Fermi level can be too high.", "These states are calculated without spin–orbit coupling, which would split Se 4p."], "values": {"filled_shells": {"Y 4d": {"electrons_per_atom": 1.7, "centre_eV": -3.54, "lower_mark_eV": -5.8, "upper_mark_eV": -0.3}, "N 2p": {"electrons_per_atom": 4.2, "centre_eV": -3.85, "lower_mark_eV": -4.7, "upper_mark_eV": -3.4}, "Se 4p": {"electrons_per_atom": 4.6, "centre_eV": -4.67, "lower_mark_eV": -6.1, "upper_mark_eV": -3.2}, "S 3p": {"electrons_per_atom": 4.7, "centre_eV": -4.91, "lower_mark_eV": -6.1, "upper_mark_eV": -3.4}}, "states_at_the_fermi_level_per_eV_per_atom": 0.33, "mean_states_per_eV_per_atom_in_ranges_from_the_fermi_level": {"−1.5 to 0 eV": 0.17, "−0.3 to 0 eV": 0.31, "0 to 0.3 eV": 0.31, "0 to 1.5 eV": 0.31}, "shares_at_the_fermi_level_percent": {"Y 4d": 85, "N 2p": 5, "S 3p": 4, "Se 4p": 2, "the rest": 4}, "states_at_the_fermi_level_per_eV_per_atom_of_its_element": {"Y 4d": 0.56, "N 2p": 0.066, "Se 4p": 0.078, "S 3p": 0.071}}, "structure": {"cell": {"a": 16.427, "b": 3.641, "c": 7.584, "beta": 106.55}, "sites": [["Y", "4i", 0.1584, 0, 0.1055], ["Y", "4i", 0.1781, 0, 0.5612], ["Y", "4i", 0.49, 0, 0.7794], ["N", "2a", 0, 0, 0], ["N", "4i", 0.3329, 0, 0.6683], ["Se", "2c", 0, 0, 0.5], ["S", "4i", 0.3334, 0, 0.1672]], "relaxed_in": "r²SCAN", "starting_structure": "a calculated one from the Alexandria database"}, "ground_state": {"method": "r²SCAN", "program": "our DFT code", "energy_above_hull_meV_per_atom": 31, "magnetic_order": "none"}, "notes_on_the_results": {"notes": ["Within 1.5 eV of the Fermi level the density of states, per eV and atom and averaged over about 0.1 eV, is highest (0.60) at the upper end of that range. Within 1.5 eV of the Fermi level it is lowest (0.016) at the lower end of that range."]}, "run_times": {"this_property": ["Our DFT code, r²SCAN single point with density of states (12 atoms, 500 k-points, 3,249-point k-mesh for the density of states): 79 s on 16 vCPUs (AMD EPYC)."]}}